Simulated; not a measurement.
{"material": "amorphous Al₀.₈Zr₀.₂O₁.₁₆N₀.₂₉ on 4H-SiC", "family": "amorphous insulators on GaN and silicon carbide", "design": {"channel": "4H-SiC", "host": "Al", "guest": "Zr", "share": 0.2, "nitrogen": 0.2}, "what": "one periodic stack of amorphous Al₀.₈Zr₀.₂O₁.₁₆N₀.₂₉ and 4H-SiC(0001), with two interfaces", "formula": "Al37Zr9C120H24N15O63Si120", "method": "Quenched from the melt with the learned potential PET-MAD, and partly relaxed in r²SCAN with the channel's inner planes held. The barriers use this stack's line-up, HSE06 edges for the channel, and dielectric-dependent PBE0 edges for the vibrating glass. The channel is two mirrored halves, whose backs are capped with hydrogen and face each other across a gap.", "check_against_measurements": {"summary": "Barriers for holes were compared with 18 photoemission values from three groups, mostly of simple oxides on GaN. A change of insulator within one group's values was 0.63 eV off, against 1.03 eV for predicting no change, but among the metal oxides alone it was hardly better than predicting no change. Barriers for electrons failed the same check (1.6 eV off, no better than no change), and oxynitrides, the interface's own dipole and the other properties are unchecked.", "properties": {"barrier for holes": {"bar": "missed, with an error in a change of 0.63 eV, where 0.5 was allowed and predicting no change gives 1.03", "least_change_taken_as_resolved": "0.65 eV"}}, "failed": {"barrier for electrons": "an error in a change of 1.63 eV, against a bar of 0.50 and 1.60 for predicting no change"}}, "known_limit": "Against 12 measured cases on GaN and SiC, ten of this method's conduction edges were within about 0.8 eV, as often high as low. MgO's was about 3 eV too low, and that of an oxide of Al and Ti 1.5 eV too high. So a change in the barrier for electrons between insulators was no better than predicting none.", "caveats": ["By our own rule, a cell is partly crystallised if its cations' strongest Bragg peak is over half a perfect crystal's. Glassy ones have 0.15 to 0.4 of it, and some lie between.", "The hybrid's gaps of these glasses can miss those of real films by about 2 eV either way. Silica's is 9.9 eV against a measured 8.9 (Afanas'ev and Stesmans, 2000), and MgO's barriers on GaN are 2.3 eV for holes and 0.1 for electrons, against a measured 1.2 and 2.8 (Supardan and colleagues, 2019)."], "against_photoemission": "This very pair wasn't compared. In the check's Al₂O₃ on 4H-SiC, the insulator's conduction edge over the channel's valence edge is 0.82 eV below one group's measured value, and the barrier for holes is 0.71 eV above one group's measured value. Nitrogen moves the valence edge, and this design may miss by another amount.", "quench_ps": 13.8, "partly_crystallised": false, "strongest_bragg_peak_of_the_cations": 0.23, "barriers_ev": {"electrons": 0.421, "holes": 2.041}, "r2scan_gap_at_one_k_point_ev": 2.467, "largest_force_left_ev_angstrom": 0.089, "structure_from_learned_potential": {"lattice_angstrom": [[9.228, 5.328, 0.0], [-9.228, 5.328, 0.0], [0.0, 0.0, 44.948]], "sites_fractional": [["Si", 0.9994, 0.5022, 0.61], ["Si", 0.165, 0.8337, 0.6096], ["Si", 0.9953, 0.0012, 0.6116], ["Si", 0.1659, 0.3387, 0.6122], ["Si", 0.3332, 0.6695, 0.6103], ["Si", 0.3318, 0.1709, 0.6082], ["Si", 0.5003, 0.5029, 0.6104], ["Si", 0.6668, 0.837, 0.6113], ["Si", 0.4985, 0.0026, 0.6101], ["Si", 0.668, 0.3333, 0.6096], ["Si", 0.8322, 0.6682, 0.6093], ["Si", 0.8321, 0.1673, 0.6088], ["C", 0.1652, 0.6679, 0.5957], ["C", 0.3322, 0.0027, 0.5959], ["C", 0.1637, 0.1693, 0.597], ["C", 0.3334, 0.5023, 0.5959], ["C", 0.4997, 0.8364, 0.5968], ["C", 0.5014, 0.3353, 0.596], ["C", 0.6658, 0.6694, 0.5964], ["C", 0.8321, 0.0011, 0.5955], ["C", 0.6648, 0.1669, 0.5953], ["C", 0.8331, 0.5007, 0.5957], ["C", 0.9993, 0.836, 0.5964], ["C", 0.9998, 0.3359, 0.5964], ["Si", 0.1661, 0.6665, 0.5538], ["Si", 0.3332, 0.0004, 0.5537], ["Si", 0.1656, 0.1673, 0.5543], ["Si", 0.3332, 0.5003, 0.5542], ["Si", 0.5002, 0.8338, 0.5543], ["Si", 0.5003, 0.3337, 0.5537], ["Si", 0.6662, 0.6673, 0.5542], ["Si", 0.8332, 0.9998, 0.5539], ["Si", 0.6661, 0.1665, 0.5536], ["Si", 0.8335, 0.4999, 0.5537], ["Si", 0.9998, 0.834, 0.5541], ["Si", 0.0006, 0.3341, 0.5541], ["C", 0.1667, 0.5, 0.5398], ["C", 0.3333, 0.8333, 0.5398], ["C", 0.1667, 1.0, 0.5398], ["C", 0.3333, 0.3333, 0.5398], ["C", 0.5, 0.6667, 0.5398], ["C", 0.5, 0.1667, 0.5398], ["C", 0.6667, 0.5, 0.5398], ["C", 0.8333, 0.8333, 0.5398], ["C", 0.6667, 1.0, 0.5398], ["C", 0.8333, 0.3333, 0.5398], ["C", 0.0, 0.6667, 0.5398], ["C", 0.0, 0.1667, 0.5398], ["Si", 0.1667, 0.5, 0.4977], ["Si", 0.3333, 0.8333, 0.4977], ["Si", 0.1667, 1.0, 0.4977], ["Si", 0.3333, 0.3333, 0.4977], ["Si", 0.5, 0.6667, 0.4977], ["Si", 0.5, 0.1667, 0.4977], ["Si", 0.6667, 0.5, 0.4977], ["Si", 0.8333, 0.8333, 0.4977], ["Si", 0.6667, 1.0, 0.4977], ["Si", 0.8333, 0.3333, 0.4977], ["Si", 0.0, 0.6667, 0.4977], ["Si", 0.0, 0.1667, 0.4977], ["C", 0.1667, 0.6667, 0.4836], ["C", 0.3333, 0.0, 0.4836], ["C", 0.1667, 0.1667, 0.4836], ["C", 0.3333, 0.5, 0.4836], ["C", 0.5, 0.8333, 0.4836], ["C", 0.5, 0.3333, 0.4836], ["C", 0.6667, 0.6667, 0.4836], ["C", 0.8333, 0.0, 0.4836], ["C", 0.6667, 0.1667, 0.4836], ["C", 0.8333, 0.5, 0.4836], ["C", 0.0, 0.8333, 0.4836], ["C", 0.0, 0.3333, 0.4836], ["Si", 0.1667, 0.6667, 0.4416], ["Si", 0.3333, 0.0, 0.4416], ["Si", 0.1667, 0.1667, 0.4416], ["Si", 0.3333, 0.5, 0.4416], ["Si", 0.5, 0.8333, 0.4416], ["Si", 0.5, 0.3333, 0.4416], ["Si", 0.6667, 0.6667, 0.4416], ["Si", 0.8333, 0.0, 0.4416], ["Si", 0.6667, 0.1667, 0.4416], ["Si", 0.8333, 0.5, 0.4416], ["Si", 0.0, 0.8333, 0.4416], ["Si", 0.0, 0.3333, 0.4416], ["C", 1.0, 0.5, 0.4278], ["C", 0.1667, 0.8333, 0.4278], ["C", 0.0, 0.0, 0.4278], ["C", 0.1667, 0.3333, 0.4278], ["C", 0.3333, 0.6667, 0.4278], ["C", 0.3333, 0.1667, 0.4278], ["C", 0.5, 0.5, 0.4278], ["C", 0.6667, 0.8333, 0.4278], ["C", 0.5, 1.0, 0.4278], ["C", 0.6667, 0.3333, 0.4278], ["C", 0.8333, 0.6667, 0.4278], ["C", 0.8333, 0.1667, 0.4278], ["Si", 1.0, 0.5, 0.3856], ["Si", 0.1667, 0.8333, 0.3856], ["Si", 0.0, 0.0, 0.3856], ["Si", 0.1667, 0.3333, 0.3856], ["Si", 0.3333, 0.6667, 0.3856], ["Si", 0.3333, 0.1667, 0.3856], ["Si", 0.5, 0.5, 0.3856], ["Si", 0.6667, 0.8333, 0.3856], ["Si", 0.5, 1.0, 0.3856], ["Si", 0.6667, 0.3333, 0.3856], ["Si", 0.8333, 0.6667, 0.3856], ["Si", 0.8333, 0.1667, 0.3856], ["C", 0.1667, 0.6667, 0.3716], ["C", 0.3333, 0.0, 0.3716], ["C", 0.1667, 0.1667, 0.3716], ["C", 0.3333, 0.5, 0.3716], ["C", 0.5, 0.8333, 0.3716], ["C", 0.5, 0.3333, 0.3716], ["C", 0.6667, 0.6667, 0.3716], ["C", 0.8333, 0.0, 0.3716], ["C", 0.6667, 0.1667, 0.3716], ["C", 0.8333, 0.5, 0.3716], ["C", 0.0, 0.8333, 0.3716], ["C", 0.0, 0.3333, 0.3716], ["H", 0.1667, 0.6667, 0.3478], ["H", 0.3333, 0.0, 0.3478], ["H", 0.1667, 0.1667, 0.3478], ["H", 0.3333, 0.5, 0.3478], ["H", 0.5, 0.8333, 0.3478], ["H", 0.5, 0.3333, 0.3478], ["H", 0.6667, 0.6667, 0.3478], ["H", 0.8333, 0.0, 0.3478], ["H", 0.6667, 0.1667, 0.3478], ["H", 0.8333, 0.5, 0.3478], ["H", 0.0, 0.8333, 0.3478], ["H", 0.0, 0.3333, 0.3478], ["Si", 0.0028, 0.5039, 0.0022], ["Si", 0.1668, 0.832, 1.0], ["Si", 0.0021, 0.9996, 0.999], ["Si", 0.1725, 0.3415, 0.0014], ["Si", 0.3388, 0.6738, 0.9997], ["Si", 0.3314, 0.1664, 0.9998], ["Si", 0.503, 0.5036, 0.0005], ["Si", 0.6771, 0.8375, 0.9981], ["Si", 0.5026, 0.0064, 0.9983], ["Si", 0.6653, 0.3333, 0.999], ["Si", 0.8302, 0.662, 0.0012], ["Si", 0.8393, 0.1709, 0.9995], ["C", 0.1709, 0.6696, 0.0144], ["C", 0.3335, 0.0004, 0.0135], ["C", 0.1671, 0.1695, 0.013], ["C", 0.3376, 0.5063, 0.0144], ["C", 0.5065, 0.8397, 0.0118], ["C", 0.4993, 0.3336, 0.0136], ["C", 0.6675, 0.6683, 0.0146], ["C", 0.8386, 0.0042, 0.0135], ["C", 0.6694, 0.1689, 0.0128], ["C", 0.8326, 0.497, 0.0145], ["C", 0.0005, 0.8327, 0.014], ["C", 0.0042, 0.3375, 0.0147], ["Si", 0.1677, 0.6674, 0.0564], ["Si", 0.3334, 0.9999, 0.0558], ["Si", 0.1664, 0.1668, 0.0558], ["Si", 0.3342, 0.5014, 0.0563], ["Si", 0.5015, 0.8348, 0.0551], ["Si", 0.4999, 0.3333, 0.0558], ["Si", 0.6667, 0.6672, 0.0561], ["Si", 0.8342, 0.0005, 0.0556], ["Si", 0.6669, 0.1668, 0.0554], ["Si", 0.8326, 0.499, 0.0563], ["Si", 0.0, 0.8334, 0.0559], ["Si", 0.0005, 0.3338, 0.0565], ["C", 0.1667, 0.5, 0.0699], ["C", 0.3333, 0.8333, 0.0699], ["C", 0.1667, 1.0, 0.0699], ["C", 0.3333, 0.3333, 0.0699], ["C", 0.5, 0.6667, 0.0699], ["C", 0.5, 0.1667, 0.0699], ["C", 0.6667, 0.5, 0.0699], ["C", 0.8333, 0.8333, 0.0699], ["C", 0.6667, 1.0, 0.0699], ["C", 0.8333, 0.3333, 0.0699], ["C", 0.0, 0.6667, 0.0699], ["C", 0.0, 0.1667, 0.0699], ["Si", 0.1667, 0.5, 0.112], ["Si", 0.3333, 0.8333, 0.112], ["Si", 0.1667, 1.0, 0.112], ["Si", 0.3333, 0.3333, 0.112], ["Si", 0.5, 0.6667, 0.112], ["Si", 0.5, 0.1667, 0.112], ["Si", 0.6667, 0.5, 0.112], ["Si", 0.8333, 0.8333, 0.112], ["Si", 0.6667, 1.0, 0.112], ["Si", 0.8333, 0.3333, 0.112], ["Si", 0.0, 0.6667, 0.112], ["Si", 0.0, 0.1667, 0.112], ["C", 0.1667, 0.6667, 0.1261], ["C", 0.3333, 0.0, 0.1261], ["C", 0.1667, 0.1667, 0.1261], ["C", 0.3333, 0.5, 0.1261], ["C", 0.5, 0.8333, 0.1261], ["C", 0.5, 0.3333, 0.1261], ["C", 0.6667, 0.6667, 0.1261], ["C", 0.8333, 0.0, 0.1261], ["C", 0.6667, 0.1667, 0.1261], ["C", 0.8333, 0.5, 0.1261], ["C", 0.0, 0.8333, 0.1261], ["C", 0.0, 0.3333, 0.1261], ["Si", 0.1667, 0.6667, 0.1681], ["Si", 0.3333, 0.0, 0.1681], ["Si", 0.1667, 0.1667, 0.1681], ["Si", 0.3333, 0.5, 0.1681], ["Si", 0.5, 0.8333, 0.1681], ["Si", 0.5, 0.3333, 0.1681], ["Si", 0.6667, 0.6667, 0.1681], ["Si", 0.8333, 0.0, 0.1681], ["Si", 0.6667, 0.1667, 0.1681], ["Si", 0.8333, 0.5, 0.1681], ["Si", 0.0, 0.8333, 0.1681], ["Si", 0.0, 0.3333, 0.1681], ["C", 1.0, 0.5, 0.1819], ["C", 0.1667, 0.8333, 0.1819], ["C", 0.0, 0.0, 0.1819], ["C", 0.1667, 0.3333, 0.1819], ["C", 0.3333, 0.6667, 0.1819], ["C", 0.3333, 0.1667, 0.1819], ["C", 0.5, 0.5, 0.1819], ["C", 0.6667, 0.8333, 0.1819], ["C", 0.5, 1.0, 0.1819], ["C", 0.6667, 0.3333, 0.1819], ["C", 0.8333, 0.6667, 0.1819], ["C", 0.8333, 0.1667, 0.1819], ["Si", 1.0, 0.5, 0.2241], ["Si", 0.1667, 0.8333, 0.2241], ["Si", 0.0, 0.0, 0.2241], ["Si", 0.1667, 0.3333, 0.2241], ["Si", 0.3333, 0.6667, 0.2241], ["Si", 0.3333, 0.1667, 0.2241], ["Si", 0.5, 0.5, 0.2241], ["Si", 0.6667, 0.8333, 0.2241], ["Si", 0.5, 1.0, 0.2241], ["Si", 0.6667, 0.3333, 0.2241], ["Si", 0.8333, 0.6667, 0.2241], ["Si", 0.8333, 0.1667, 0.2241], ["C", 0.1667, 0.6667, 0.2381], ["C", 0.3333, 0.0, 0.2381], ["C", 0.1667, 0.1667, 0.2381], ["C", 0.3333, 0.5, 0.2381], ["C", 0.5, 0.8333, 0.2381], ["C", 0.5, 0.3333, 0.2381], ["C", 0.6667, 0.6667, 0.2381], ["C", 0.8333, 0.0, 0.2381], ["C", 0.6667, 0.1667, 0.2381], ["C", 0.8333, 0.5, 0.2381], ["C", 0.0, 0.8333, 0.2381], ["C", 0.0, 0.3333, 0.2381], ["H", 0.1667, 0.6667, 0.2619], ["H", 0.3333, 0.0, 0.2619], ["H", 0.1667, 0.1667, 0.2619], ["H", 0.3333, 0.5, 0.2619], ["H", 0.5, 0.8333, 0.2619], ["H", 0.5, 0.3333, 0.2619], ["H", 0.6667, 0.6667, 0.2619], ["H", 0.8333, 0.0, 0.2619], ["H", 0.6667, 0.1667, 0.2619], ["H", 0.8333, 0.5, 0.2619], ["H", 0.0, 0.8333, 0.2619], ["H", 0.0, 0.3333, 0.2619], ["Al", 0.0405, 0.3435, 0.7684], ["Al", 0.9974, 0.5, 0.8232], ["O", 0.8836, 0.7238, 0.746], ["N", 0.1614, 0.9866, 0.705], ["Al", 0.7752, 0.7934, 0.882], ["Al", 0.057, 0.1013, 0.8774], ["O", 0.6829, 0.8303, 0.7448], ["O", 0.3442, 0.6743, 0.9621], ["O", 0.6748, 0.8462, 0.6474], ["O", 0.4929, 0.4851, 0.6465], ["Al", 0.3528, 0.5222, 0.9466], ["N", 0.1583, 0.7454, 0.7571], ["N", 0.8249, 0.6465, 0.9637], ["O", 0.5379, 0.5269, 0.7475], ["O", 0.0012, 0.6607, 0.7006], ["O", 0.7114, 0.6855, 0.915], ["Zr", 0.5589, 0.3231, 0.7223], ["N", 0.3466, 0.5164, 0.9064], ["O", 0.1813, 0.3724, 0.964], ["Zr", 0.2998, 0.0099, 0.6721], ["O", 0.9934, 0.4525, 0.7459], ["N", 0.095, 0.7048, 0.8357], ["O", 0.8204, 0.1631, 0.6449], ["O", 0.681, 0.5316, 0.7036], ["Al", 0.6922, 0.5063, 0.9336], ["Zr", 0.2068, 0.1631, 0.7317], ["O", 0.9791, 0.9966, 0.6478], ["Al", 0.8183, 0.0197, 0.7361], ["Al", 0.1641, 0.4522, 0.8806], ["Al", 0.876, 0.3643, 0.8946], ["Al", 0.5166, 0.0293, 0.8239], ["O", 0.8577, 0.991, 0.8821], ["O", 0.5652, 0.6582, 0.8035], ["Al", 0.0159, 0.823, 0.8337], ["O", 0.2013, 0.7428, 0.8953], ["Al", 0.8398, 0.8099, 0.9438], ["O", 0.5253, 0.3501, 0.9183], ["Al", 0.0981, 0.6141, 0.7259], ["O", 0.6438, 0.3273, 0.9624], ["N", 0.5247, 0.8728, 0.8985], ["O", 0.8361, 0.8214, 0.6992], ["N", 0.1597, 0.2921, 0.8619], ["O", 0.1713, 0.1478, 0.9094], ["Al", 0.6453, 0.62, 0.8371], ["Al", 0.3347, 0.3461, 0.6617], ["O", 0.3741, 0.194, 0.8593], ["N", 0.8442, 0.1763, 0.7613], ["O", 0.4766, 0.8961, 0.7936], ["O", 0.6795, 0.0478, 0.8383], ["Al", 0.4932, 0.4876, 0.7859], ["O", 0.354, 0.339, 0.7015], ["O", 0.5146, 0.4584, 0.8567], ["O", 0.3839, 0.2078, 0.7508], ["N", 0.8594, 0.5123, 0.9137], ["O", 0.3283, 0.1824, 0.6465], ["Al", 0.4808, 0.1853, 0.9408], ["Al", 0.8148, 0.3094, 0.7404], ["O", 0.6844, 0.3317, 0.6467], ["Al", 0.2558, 0.7509, 0.8564], ["O", 0.4029, 0.6813, 0.7587], ["O", 0.1153, 0.4376, 0.804], ["O", 0.1767, 0.8441, 0.6459], ["Al", 0.3237, 0.7796, 0.7718], ["Al", 0.9472, 0.9899, 0.787], ["Zr", 0.8245, 0.5139, 0.6744], ["O", 0.546, 0.2032, 0.8142], ["O", 0.3049, 0.6178, 0.8582], ["Al", 0.8172, 0.1316, 0.807], ["O", 0.0086, 0.9839, 0.9623], ["Al", 0.987, 0.6596, 0.9454], ["N", 0.1764, 0.3557, 0.6507], ["Al", 0.1724, 0.5195, 0.6628], ["Al", 0.7195, 0.3687, 0.7977], ["O", 0.7378, 0.1911, 0.893], ["Al", 0.2974, 0.0234, 0.8743], ["Al", 0.1715, 0.318, 0.8217], ["O", 0.4943, 0.0174, 0.6471], ["O", 0.0349, 0.3748, 0.9119], ["Zr", 0.3759, 0.8613, 0.9268], ["O", 0.1587, 0.8123, 0.963], ["O", 0.4938, 0.0223, 0.9616], ["O", 0.4922, 0.5061, 0.964], ["O", 0.7091, 0.8424, 0.963], ["N", 0.003, 0.8241, 0.9183], ["O", 0.784, 0.0432, 0.6981], ["N", 0.7596, 0.3236, 0.7031], ["Al", 0.8249, 0.9346, 0.6707], ["O", 0.998, 0.4586, 0.8637], ["O", 0.007, 0.869, 0.7968], ["Al", 0.9938, 0.82, 0.7125], ["O", 0.7677, 0.9421, 0.7965], ["O", 0.683, 0.3361, 0.759], ["O", 0.006, 0.506, 0.6479], ["O", 0.4841, 0.1344, 0.6975], ["O", 0.8311, 0.6549, 0.6454], ["O", 0.0112, 0.1553, 0.8077], ["Al", 0.0127, 0.3508, 0.9495], ["Al", 0.4688, 0.309, 0.8298], ["N", 0.1958, 0.3505, 0.7492], ["O", 0.6203, 0.4606, 0.8077], ["Zr", 0.9788, 0.6795, 0.8847], ["O", 0.343, 0.3473, 0.8068], ["O", 0.2064, 0.5655, 0.7025], ["N", 0.3434, 0.0315, 0.9145], ["O", 0.3197, 0.6672, 0.6462], ["O", 0.989, 0.0313, 0.7488], ["O", 0.1108, 0.9695, 0.8604], ["Zr", 0.6781, 0.1496, 0.6749], ["Al", 0.9882, 0.7107, 0.7753], ["O", 0.8375, 0.31, 0.8139], ["Al", 0.6933, 0.0234, 0.879], ["Al", 0.7161, 0.687, 0.7281], ["Al", 0.5925, 0.8074, 0.7811], ["O", 0.3207, 0.1524, 0.9631], ["O", 0.8669, 0.1964, 0.9638], ["Zr", 0.3696, 0.3401, 0.8903], ["Zr", 0.3412, 0.5114, 0.7277], ["Al", 0.46, 0.6865, 0.8834], ["O", 0.3726, 0.941, 0.8499], ["Al", 0.1607, 0.0063, 0.9344], ["N", 0.8399, 0.713, 0.8532], ["O", 0.8947, 0.5479, 0.796], ["O", 0.6134, 0.7366, 0.8616], ["O", 0.0097, 0.5089, 0.9648]]}, "structure_after_r2scan": {"lattice_angstrom": [[9.228, 5.328, 0.0], [-9.228, 5.328, 0.0], [0.0, 0.0, 44.948]], "sites_fractional": [["Si", 0.9992, 0.5006, 0.6096], ["Si", 0.1643, 0.832, 0.6093], ["Si", 0.9944, 0.999, 0.6114], ["Si", 0.1657, 0.3368, 0.6117], ["Si", 0.3326, 0.6677, 0.61], ["Si", 0.3309, 0.1682, 0.6081], ["Si", 0.4993, 0.5006, 0.6102], ["Si", 0.6662, 0.835, 0.6109], ["Si", 0.4982, 0.0006, 0.6097], ["Si", 0.6673, 0.3313, 0.6094], ["Si", 0.8316, 0.6662, 0.6093], ["Si", 0.832, 0.1659, 0.6086], ["C", 0.165, 0.6665, 0.5955], ["C", 0.3317, 0.001, 0.5958], ["C", 0.1631, 0.1671, 0.5969], ["C", 0.3333, 0.5011, 0.5957], ["C", 0.4992, 0.8345, 0.5967], ["C", 0.5006, 0.3332, 0.596], ["C", 0.6653, 0.6674, 0.5965], ["C", 0.8317, 0.9997, 0.5954], ["C", 0.6646, 0.1655, 0.5952], ["C", 0.8326, 0.4993, 0.5958], ["C", 0.9985, 0.8342, 0.5963], ["C", 0.9994, 0.3344, 0.5962], ["Si", 0.166, 0.6662, 0.5537], ["Si", 0.3331, 0.0002, 0.5536], ["Si", 0.1654, 0.1668, 0.5543], ["Si", 0.3333, 0.5002, 0.5541], ["Si", 0.5001, 0.8334, 0.5542], ["Si", 0.5003, 0.3333, 0.5537], ["Si", 0.666, 0.6669, 0.5542], ["Si", 0.8331, 0.9996, 0.5538], ["Si", 0.666, 0.1661, 0.5535], ["Si", 0.8335, 0.4997, 0.5537], ["Si", 0.9995, 0.8336, 0.5541], ["Si", 0.0005, 0.3337, 0.554], ["C", 0.1667, 0.5, 0.5398], ["C", 0.3333, 0.8333, 0.5398], ["C", 0.1667, 1.0, 0.5398], ["C", 0.3333, 0.3333, 0.5398], ["C", 0.5, 0.6667, 0.5398], ["C", 0.5, 0.1667, 0.5398], ["C", 0.6667, 0.5, 0.5398], ["C", 0.8333, 0.8333, 0.5398], ["C", 0.6667, 1.0, 0.5398], ["C", 0.8333, 0.3333, 0.5398], ["C", 0.0, 0.6667, 0.5398], ["C", 0.0, 0.1667, 0.5398], ["Si", 0.1667, 0.5, 0.4977], ["Si", 0.3333, 0.8333, 0.4977], ["Si", 0.1667, 1.0, 0.4977], ["Si", 0.3333, 0.3333, 0.4977], ["Si", 0.5, 0.6667, 0.4977], ["Si", 0.5, 0.1667, 0.4977], ["Si", 0.6667, 0.5, 0.4977], ["Si", 0.8333, 0.8333, 0.4977], ["Si", 0.6667, 1.0, 0.4977], ["Si", 0.8333, 0.3333, 0.4977], ["Si", 0.0, 0.6667, 0.4977], ["Si", 0.0, 0.1667, 0.4977], ["C", 0.1667, 0.6667, 0.4836], ["C", 0.3333, 0.0, 0.4836], ["C", 0.1667, 0.1667, 0.4836], ["C", 0.3333, 0.5, 0.4836], ["C", 0.5, 0.8333, 0.4836], ["C", 0.5, 0.3333, 0.4836], ["C", 0.6667, 0.6667, 0.4836], ["C", 0.8333, 0.0, 0.4836], ["C", 0.6667, 0.1667, 0.4836], ["C", 0.8333, 0.5, 0.4836], ["C", 0.0, 0.8333, 0.4836], ["C", 0.0, 0.3333, 0.4836], ["Si", 0.1667, 0.6667, 0.4416], ["Si", 0.3333, 0.0, 0.4416], ["Si", 0.1667, 0.1667, 0.4416], ["Si", 0.3333, 0.5, 0.4416], ["Si", 0.5, 0.8333, 0.4416], ["Si", 0.5, 0.3333, 0.4416], ["Si", 0.6667, 0.6667, 0.4416], ["Si", 0.8333, 0.0, 0.4416], ["Si", 0.6667, 0.1667, 0.4416], ["Si", 0.8333, 0.5, 0.4416], ["Si", 0.0, 0.8333, 0.4416], ["Si", 0.0, 0.3333, 0.4416], ["C", 1.0, 0.5, 0.4278], ["C", 0.1667, 0.8333, 0.4278], ["C", 0.0, 0.0, 0.4278], ["C", 0.1667, 0.3333, 0.4278], ["C", 0.3333, 0.6667, 0.4278], ["C", 0.3333, 0.1667, 0.4278], ["C", 0.5, 0.5, 0.4278], ["C", 0.6667, 0.8333, 0.4278], ["C", 0.5, 1.0, 0.4278], ["C", 0.6667, 0.3333, 0.4278], ["C", 0.8333, 0.6667, 0.4278], ["C", 0.8333, 0.1667, 0.4278], ["Si", 1.0, 0.5, 0.3856], ["Si", 0.1667, 0.8333, 0.3856], ["Si", 0.0, 0.0, 0.3856], ["Si", 0.1667, 0.3333, 0.3856], ["Si", 0.3333, 0.6667, 0.3856], ["Si", 0.3333, 0.1667, 0.3856], ["Si", 0.5, 0.5, 0.3856], ["Si", 0.6667, 0.8333, 0.3856], ["Si", 0.5, 1.0, 0.3856], ["Si", 0.6667, 0.3333, 0.3856], ["Si", 0.8333, 0.6667, 0.3856], ["Si", 0.8333, 0.1667, 0.3856], ["C", 0.1667, 0.6667, 0.3716], ["C", 0.3333, 0.0, 0.3716], ["C", 0.1667, 0.1667, 0.3716], ["C", 0.3333, 0.5, 0.3716], ["C", 0.5, 0.8333, 0.3716], ["C", 0.5, 0.3333, 0.3716], ["C", 0.6667, 0.6667, 0.3716], ["C", 0.8333, 0.0, 0.3716], ["C", 0.6667, 0.1667, 0.3716], ["C", 0.8333, 0.5, 0.3716], ["C", 0.0, 0.8333, 0.3716], ["C", 0.0, 0.3333, 0.3716], ["H", 0.1667, 0.6667, 0.3478], ["H", 0.3333, 0.0, 0.3478], ["H", 0.1667, 0.1667, 0.3478], ["H", 0.3333, 0.5, 0.3478], ["H", 0.5, 0.8333, 0.3478], ["H", 0.5, 0.3333, 0.3478], ["H", 0.6667, 0.6667, 0.3478], ["H", 0.8333, 0.0, 0.3478], ["H", 0.6667, 0.1667, 0.3478], ["H", 0.8333, 0.5, 0.3478], ["H", 0.0, 0.8333, 0.3478], ["H", 0.0, 0.3333, 0.3478], ["Si", 0.0015, 0.5012, 0.0021], ["Si", 0.1653, 0.8297, 0.0], ["Si", 0.0001, 0.9959, 0.9987], ["Si", 0.1707, 0.3377, 0.0014], ["Si", 0.3369, 0.6701, 0.9995], ["Si", 0.3301, 0.1634, 0.9997], ["Si", 0.5015, 0.5005, 0.0005], ["Si", 0.6752, 0.8341, 0.998], ["Si", 0.5009, 0.0028, 0.9983], ["Si", 0.6637, 0.3304, 0.9992], ["Si", 0.8287, 0.6589, 0.0011], ["Si", 0.8372, 0.1678, 0.9994], ["C", 0.1697, 0.6671, 0.0142], ["C", 0.3324, 0.9979, 0.0134], ["C", 0.1656, 0.1665, 0.0128], ["C", 0.3361, 0.5032, 0.0143], ["C", 0.5047, 0.8364, 0.0116], ["C", 0.498, 0.3312, 0.0136], ["C", 0.6662, 0.6655, 0.0145], ["C", 0.8369, 0.0014, 0.0133], ["C", 0.6678, 0.166, 0.0128], ["C", 0.8317, 0.4945, 0.0145], ["C", 0.9991, 0.8301, 0.0139], ["C", 0.0028, 0.3349, 0.0146], ["Si", 0.1675, 0.667, 0.0562], ["Si", 0.3331, 0.9994, 0.0557], ["Si", 0.166, 0.1662, 0.0557], ["Si", 0.334, 0.501, 0.0562], ["Si", 0.5013, 0.8342, 0.055], ["Si", 0.4996, 0.3328, 0.0558], ["Si", 0.6665, 0.6667, 0.056], ["Si", 0.8339, 1.0, 0.0555], ["Si", 0.6666, 0.1663, 0.0554], ["Si", 0.8324, 0.4984, 0.0563], ["Si", 0.9997, 0.8328, 0.0558], ["Si", 0.0003, 0.3334, 0.0564], ["C", 0.1667, 0.5, 0.0699], ["C", 0.3333, 0.8333, 0.0699], ["C", 0.1667, 1.0, 0.0699], ["C", 0.3333, 0.3333, 0.0699], ["C", 0.5, 0.6667, 0.0699], ["C", 0.5, 0.1667, 0.0699], ["C", 0.6667, 0.5, 0.0699], ["C", 0.8333, 0.8333, 0.0699], ["C", 0.6667, 1.0, 0.0699], ["C", 0.8333, 0.3333, 0.0699], ["C", 0.0, 0.6667, 0.0699], ["C", 0.0, 0.1667, 0.0699], ["Si", 0.1667, 0.5, 0.112], ["Si", 0.3333, 0.8333, 0.112], ["Si", 0.1667, 1.0, 0.112], ["Si", 0.3333, 0.3333, 0.112], ["Si", 0.5, 0.6667, 0.112], ["Si", 0.5, 0.1667, 0.112], ["Si", 0.6667, 0.5, 0.112], ["Si", 0.8333, 0.8333, 0.112], ["Si", 0.6667, 1.0, 0.112], ["Si", 0.8333, 0.3333, 0.112], ["Si", 0.0, 0.6667, 0.112], ["Si", 0.0, 0.1667, 0.112], ["C", 0.1667, 0.6667, 0.1261], ["C", 0.3333, 0.0, 0.1261], ["C", 0.1667, 0.1667, 0.1261], ["C", 0.3333, 0.5, 0.1261], ["C", 0.5, 0.8333, 0.1261], ["C", 0.5, 0.3333, 0.1261], ["C", 0.6667, 0.6667, 0.1261], ["C", 0.8333, 0.0, 0.1261], ["C", 0.6667, 0.1667, 0.1261], ["C", 0.8333, 0.5, 0.1261], ["C", 0.0, 0.8333, 0.1261], ["C", 0.0, 0.3333, 0.1261], ["Si", 0.1667, 0.6667, 0.1681], ["Si", 0.3333, 0.0, 0.1681], ["Si", 0.1667, 0.1667, 0.1681], ["Si", 0.3333, 0.5, 0.1681], ["Si", 0.5, 0.8333, 0.1681], ["Si", 0.5, 0.3333, 0.1681], ["Si", 0.6667, 0.6667, 0.1681], ["Si", 0.8333, 0.0, 0.1681], ["Si", 0.6667, 0.1667, 0.1681], ["Si", 0.8333, 0.5, 0.1681], ["Si", 0.0, 0.8333, 0.1681], ["Si", 0.0, 0.3333, 0.1681], ["C", 1.0, 0.5, 0.1819], ["C", 0.1667, 0.8333, 0.1819], ["C", 0.0, 0.0, 0.1819], ["C", 0.1667, 0.3333, 0.1819], ["C", 0.3333, 0.6667, 0.1819], ["C", 0.3333, 0.1667, 0.1819], ["C", 0.5, 0.5, 0.1819], ["C", 0.6667, 0.8333, 0.1819], ["C", 0.5, 1.0, 0.1819], ["C", 0.6667, 0.3333, 0.1819], ["C", 0.8333, 0.6667, 0.1819], ["C", 0.8333, 0.1667, 0.1819], ["Si", 1.0, 0.5, 0.2241], ["Si", 0.1667, 0.8333, 0.2241], ["Si", 0.0, 0.0, 0.2241], ["Si", 0.1667, 0.3333, 0.2241], ["Si", 0.3333, 0.6667, 0.2241], ["Si", 0.3333, 0.1667, 0.2241], ["Si", 0.5, 0.5, 0.2241], ["Si", 0.6667, 0.8333, 0.2241], ["Si", 0.5, 1.0, 0.2241], ["Si", 0.6667, 0.3333, 0.2241], ["Si", 0.8333, 0.6667, 0.2241], ["Si", 0.8333, 0.1667, 0.2241], ["C", 0.1667, 0.6667, 0.2381], ["C", 0.3333, 0.0, 0.2381], ["C", 0.1667, 0.1667, 0.2381], ["C", 0.3333, 0.5, 0.2381], ["C", 0.5, 0.8333, 0.2381], ["C", 0.5, 0.3333, 0.2381], ["C", 0.6667, 0.6667, 0.2381], ["C", 0.8333, 0.0, 0.2381], ["C", 0.6667, 0.1667, 0.2381], ["C", 0.8333, 0.5, 0.2381], ["C", 0.0, 0.8333, 0.2381], ["C", 0.0, 0.3333, 0.2381], ["H", 0.1667, 0.6667, 0.2619], ["H", 0.3333, 0.0, 0.2619], ["H", 0.1667, 0.1667, 0.2619], ["H", 0.3333, 0.5, 0.2619], ["H", 0.5, 0.8333, 0.2619], ["H", 0.5, 0.3333, 0.2619], ["H", 0.6667, 0.6667, 0.2619], ["H", 0.8333, 0.0, 0.2619], ["H", 0.6667, 0.1667, 0.2619], ["H", 0.8333, 0.5, 0.2619], ["H", 0.0, 0.8333, 0.2619], ["H", 0.0, 0.3333, 0.2619], ["Al", 0.0371, 0.3313, 0.7682], ["Al", 0.9915, 0.4866, 0.8232], ["O", 0.8817, 0.7131, 0.7457], ["N", 0.1624, 0.9781, 0.7051], ["Al", 0.7673, 0.7802, 0.8818], ["Al", 0.0515, 0.0882, 0.8773], ["O", 0.6789, 0.8178, 0.7442], ["O", 0.342, 0.6686, 0.9618], ["O", 0.6732, 0.8435, 0.6471], ["O", 0.4903, 0.4803, 0.6463], ["Al", 0.3498, 0.5148, 0.9467], ["N", 0.1554, 0.7356, 0.7569], ["N", 0.8214, 0.6397, 0.9636], ["O", 0.5347, 0.5141, 0.7476], ["O", 0.0012, 0.6527, 0.7004], ["O", 0.7056, 0.6761, 0.915], ["Zr", 0.5581, 0.3158, 0.7221], ["N", 0.3401, 0.5043, 0.9064], ["O", 0.1786, 0.3675, 0.9639], ["Zr", 0.3004, 0.0043, 0.6716], ["O", 0.9917, 0.4418, 0.7456], ["N", 0.0878, 0.6904, 0.8363], ["O", 0.8217, 0.1626, 0.6448], ["O", 0.6783, 0.5236, 0.7033], ["Al", 0.6869, 0.4942, 0.9347], ["Zr", 0.205, 0.1521, 0.732], ["O", 0.9775, 0.9927, 0.6476], ["Al", 0.8156, 0.0087, 0.7359], ["Al", 0.1573, 0.4385, 0.8806], ["Al", 0.8695, 0.3519, 0.8949], ["Al", 0.5108, 0.0164, 0.8239], ["O", 0.8516, 0.978, 0.8815], ["O", 0.5606, 0.6451, 0.8032], ["Al", 0.0099, 0.809, 0.8337], ["O", 0.1974, 0.7325, 0.8956], ["Al", 0.8339, 0.8013, 0.9437], ["O", 0.5213, 0.3397, 0.9182], ["Al", 0.0958, 0.6039, 0.7258], ["O", 0.6411, 0.3235, 0.9625], ["N", 0.5192, 0.8604, 0.8977], ["O", 0.8361, 0.8129, 0.6989], ["N", 0.1534, 0.2789, 0.862], ["O", 0.1663, 0.1341, 0.9091], ["Al", 0.639, 0.6057, 0.8369], ["Al", 0.333, 0.3402, 0.6615], ["O", 0.3675, 0.1811, 0.8595], ["N", 0.8414, 0.1655, 0.7607], ["O", 0.4729, 0.8856, 0.7935], ["O", 0.6745, 0.0347, 0.8378], ["Al", 0.4875, 0.4733, 0.7858], ["O", 0.3514, 0.3298, 0.7012], ["O", 0.5082, 0.4445, 0.8568], ["O", 0.3837, 0.2009, 0.7508], ["N", 0.8531, 0.5007, 0.9138], ["O", 0.326, 0.1767, 0.6464], ["Al", 0.4765, 0.1753, 0.941], ["Al", 0.8129, 0.2995, 0.7399], ["O", 0.683, 0.3281, 0.6465], ["Al", 0.2499, 0.7383, 0.8567], ["O", 0.4004, 0.6716, 0.7587], ["O", 0.1102, 0.4246, 0.804], ["O", 0.1749, 0.8415, 0.6456], ["Al", 0.3186, 0.7664, 0.7724], ["Al", 0.943, 0.9769, 0.7869], ["Zr", 0.8236, 0.5081, 0.6736], ["O", 0.5402, 0.1902, 0.8143], ["O", 0.2975, 0.6045, 0.8582], ["Al", 0.8119, 0.1193, 0.806], ["O", 0.005, 0.9764, 0.962], ["Al", 0.9842, 0.6544, 0.9454], ["N", 0.1771, 0.3534, 0.6502], ["Al", 0.172, 0.5157, 0.6626], ["Al", 0.7148, 0.3567, 0.7975], ["O", 0.7319, 0.1784, 0.8927], ["Al", 0.2906, 0.0105, 0.8744], ["Al", 0.1659, 0.3044, 0.8216], ["O", 0.4942, 0.0139, 0.6467], ["O", 0.0296, 0.3647, 0.9121], ["Zr", 0.3747, 0.8525, 0.9267], ["O", 0.1555, 0.8107, 0.9629], ["O", 0.4918, 0.0167, 0.9613], ["O", 0.4904, 0.5007, 0.9639], ["O", 0.7055, 0.8359, 0.9629], ["N", 0.9983, 0.8136, 0.918], ["O", 0.7812, 0.0325, 0.698], ["N", 0.7605, 0.3177, 0.7027], ["Al", 0.8229, 0.9251, 0.6705], ["O", 0.9898, 0.4439, 0.8637], ["O", 0.0011, 0.8551, 0.7969], ["Al", 0.9933, 0.8112, 0.7122], ["O", 0.7627, 0.9298, 0.7955], ["O", 0.6806, 0.3251, 0.7587], ["O", 0.0056, 0.5027, 0.6476], ["O", 0.4847, 0.1267, 0.6977], ["O", 0.8304, 0.6523, 0.6454], ["O", 0.0064, 0.1426, 0.8074], ["Al", 0.01, 0.3462, 0.9498], ["Al", 0.463, 0.2955, 0.8299], ["N", 0.1941, 0.341, 0.7492], ["O", 0.6153, 0.4478, 0.808], ["Zr", 0.9717, 0.6661, 0.8848], ["O", 0.3375, 0.3329, 0.8068], ["O", 0.2058, 0.5576, 0.7025], ["N", 0.3406, 0.0218, 0.9145], ["O", 0.318, 0.6638, 0.646], ["O", 0.986, 0.0194, 0.7488], ["O", 0.105, 0.9572, 0.86], ["Zr", 0.6785, 0.1422, 0.6746], ["Al", 0.9845, 0.6986, 0.7752], ["O", 0.8316, 0.2967, 0.8134], ["Al", 0.6884, 0.0115, 0.8784], ["Al", 0.7152, 0.6775, 0.7279], ["Al", 0.5873, 0.7935, 0.7805], ["O", 0.3187, 0.1468, 0.963], ["O", 0.8637, 0.1925, 0.9638], ["Zr", 0.3632, 0.3268, 0.8905], ["Zr", 0.339, 0.5004, 0.7274], ["Al", 0.4533, 0.6724, 0.8831], ["O", 0.3653, 0.928, 0.8497], ["Al", 0.1564, 0.994, 0.9349], ["N", 0.8332, 0.6991, 0.8532], ["O", 0.8901, 0.5363, 0.796], ["O", 0.6059, 0.722, 0.8612], ["O", 0.0086, 0.5057, 0.9645]]}, "definitions": "The barrier for holes is the channel's valence edge less the insulator's, and that for electrons is the insulator's conduction edge less the channel's. By our own rule, the glass's valence edge passes over one filled level for every 20 anions, which in oxides usually puts it 0.2 to 0.7 eV under the highest, and with nitrogen can put it further. Its conduction edge passes over up to as many empty levels that are spread over fewer than ten atoms.", "run_times": ["r²SCAN and HSE06 on the channel's crystal (8 atoms): 8 s on 16 vCPUs (Intel Xeon).", "melt, quench and vibrations of the glass with PET-MAD, 6 runs (123 atoms): 2,378 to 3,156 s each on 4 vCPUs (AMD EPYC).", "r²SCAN relaxation of the glass in the DFT code, 6 runs (123 atoms): 131 to 449 s each on 16 vCPUs (Intel Xeon).", "levels of the glass in the DFT code, once with HSE06 and twice with dielectric-dependent PBE0, 6 runs (123 atoms): 229 to 323 s each on 16 vCPUs (Intel Xeon).", "melt and quench of the insulator on the channel with PET-MAD, 10 runs (292 atoms): 984 to 1,915 s each on 16 vCPUs (AMD EPYC, Intel Xeon).", "r²SCAN relaxation of the stack in the DFT code, 10 runs (388 atoms): 193 to 281 s each on 16 vCPUs (Intel Xeon)."]}